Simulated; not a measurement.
{"formula": "NaWCl6", "space_group": "C2/c", "property": "refractive index and optical absorption", "method": {"name": "r²SCAN+U+rVV10 by independent particles, moved to HSE06's gap, without excitons, local fields, phonons or spin–orbit coupling", "program": "dft", "known_error": "We have no test on magnets, and in our tests on 54 other crystals with direct gaps over 1.2 eV, it missed the refractive index measured below the gap by 3% on average."}, "notes": ["In a magnet one shift for all transitions is crude, and those within an ion's own shell, which colour many such crystals, are missing. If p, d or f levels of W form a band edge, spin–orbit coupling mixes them, which can brighten a weak or forbidden transition, though not one that parity forbids.", "Spin–orbit coupling, which is left out, may change the gap and this spectrum.", "The onsets share the error of HSE06's gap. In our one test on a magnet of a 4d or 5d metal HSE06's gap was about 2 eV wider than the measured one, and in 44 magnetic insulators of 3d metals it missed by 0.7 eV on average.", "Coordinates of k are in the reciprocal axes of the conventional cell.", "The remaining notes are on the crystal's structure and ground state.", "The magnetic orders were compared without spin–orbit coupling, which is strong on W, and can change which is lowest.", "r²SCAN+U+rVV10 can choose the wrong magnetic order, or give one to a crystal that really has none.", "A U can give moments to a compound with one d electron that really has none, as it does the metal SrVO₃, and VO₂, whose ions really pair."], "caution": "Some of these results are doubtful; see the notes after them.", "structure": {"cell": {"a": 9.309, "b": 8.988, "c": 9.698, "beta": 88.93}, "sites": [["Na", "4e", 0, 0.5084, 0.25], ["W", "4c", 0.25, 0.25, 0], ["Cl", "8f", 0.0213, 0.1826, 0.0688], ["Cl", "8f", 0.1805, 0.5034, -0.0004], ["Cl", "8f", 0.1846, 0.2275, 0.7676]], "relaxed_in": "r²SCAN+U+rVV10 (U = 3 eV on W)", "starting_structure": "a calculated one from the Alexandria database"}, "values": {"refractive_index_at_long_wavelengths": 2.12, "electronic_permittivity": 4.48, "refractive_index_at_589_nm": 2.45, "refractive_index_at_589_nm_by_polarisation": {"along b": 2.35, "at 10° from c": 2.39, "nearly perpendicular to the bc plane": 2.61}, "birefringence_at_long_wavelengths": 0.158, "birefringence_at_589_nm": 0.263, "abbe_number": null, "onset_of_direct_absorption_at_1_per_μm_eV": 2.25, "onset_above_band_gap_eV": 0.91, "onset_of_direct_absorption_at_10_per_μm_eV": 2.49, "direct_absorption_at_589_nm_per_μm": 0.11, "efficiency_of_an_ideal_solar_cell_0.5_μm_thick_by_direct_absorption_percent": 13.5}, "ground_state": {"method": "r²SCAN+U+rVV10", "program": "dft", "energy_above_hull_meV_per_atom": 17, "magnetic_order": "antiferromagnetic"}, "notes_on_the_results": {"notes": ["Every transition is moved down by 0.03 eV, which makes the least direct gap 1.40 eV, as in HSE06. The band gap in HSE06 is 1.35 eV, and without phonons nothing is absorbed between the two.", "The transition across r²SCAN+U+rVV10's least direct gap, at the zone-boundary point k = (0, 0, 0.5), is forbidden or nearly so: its Kane energy 2|p|²/m is under 0.01 eV. No transition at that point up to 3.0 eV higher has a mean Kane energy of 1 eV.", "Direct absorption that is under 1 per μm, but can still matter in a thick piece, begins at the least direct gap of 1.40 eV.", "The polarisations' onsets lie close together: their spread, from where one reaches 1 per μm to where all do, is 0.06 eV.", "Up to 8 eV, the mean ε₂, smoothed by 0.1 eV, has peaks of 4.5 at 3.2 eV and 3.4 at 6.3 eV.", "Light of 589 nm lies above the direct gap, so the index there is the real part of a complex one, which we haven't tested and which can change fast with the wavelength. The mean index rises by 0.6152 from 656 to 486 nm, for an Abbe number of 2.4, which doesn't count, since the crystal absorbs at or near those wavelengths.", "Sunlight (AM1.5G) offers 34.8 mA/cm² above the band gap of 1.35 eV, of which a film 500 nm thick on a mirror, with no reflection at its front, absorbs 14.3 by direct transitions. With only the radiative loss of a perfect absorber with that gap, a film's efficiency would be 13.5%.", "The remaining notes are on the crystal's structure and ground state.", "The crystal's relaxation moved far from the starting structure.", "The gap in r²SCAN+U+rVV10 may be too narrow, but a U on Mo or W can also open a gap in a crystal that is really a metal."]}, "run_times": {"this_property": ["HSE06 single point with band energies (16 atoms, 30 k-points, bands at 6 k-points, spin-polarised): 2.5 min on 16 vCPUs (Intel Xeon).", "HSE06 single point with band energies (16 atoms, 30 k-points, bands at 8 k-points, spin-polarised): 1.9 min on 32 vCPUs (Intel Xeon).", "PBEsol+U single point, 2 runs (16 atoms, 8 k-points, spin-polarised): 23 to 24 s each on 4 vCPUs (Intel Xeon).", "PBEsol+U search for the lowest filling of the orbitals (16 atoms, 8 k-points, spin-polarised, light settings): 63 s on 4 vCPUs (Intel Xeon).", "r²SCAN+U+rVV10 single point with independent-particle optics (16 atoms, 100 k-points, 50-point k-mesh for the optics, 149 bands, k·p interpolation between the k-points, spin-polarised): 93 s on 16 vCPUs (Intel Xeon).", "r²SCAN+U+rVV10 single point with independent-particle optics (16 atoms, 100 k-points, 1 k-point for the optics, 35 empty bands, spin-polarised): 2.0 min on 16 vCPUs (Intel Xeon).", "Together these used 2.8 vCPU-hours."]}}